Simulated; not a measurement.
{"material": "amorphous Zn₇₈In₂₂ oxide", "family": "amorphous oxide semiconductors", "design": {"base": "Zn", "second": "In", "second_percent": 22, "third": null, "third_percent": 0, "fourth": null, "fourth_percent": 0}, "nominal_atomic_percent": {"In": 10.43, "O": 52.61, "Zn": 36.97}, "method": "One cell of this glass, which learned potentials quenched from the melt and DFT then relaxed. One cell's values scatter about the glass's. Springs kept the hot anions from pairing. So fast a quench leaves more disorder than a real glass has, and the composition may really crystallise or unmix. VASP then calculated the cells in r²SCAN+rVV10 at one k-point, without spin. A cell counts as relaxed if no force is over 0.15 eV/Å. A learned potential proposes how the ions follow a strain or a field, and directions in which it slides are pinned. That can leave one cell's modulus a fifth too high. The moduli are Voigt's averages, an upper bound. Neighbours are counted within 1.32 times the cation's usual distance to its three nearest anions, and their means are over the cations. The mean bond length averages each kind of bond's median. The formation energy is from the elements' crystals and molecules, whose runs had their own cutoff and k-meshes, with no correction. The electrons' responses are plain r²SCAN's. ε∞ is from our DFT code, by perturbation theory on a 3×3×3 mesh, with the cells as VASP had relaxed them. The ions' part of κ is VASP's, with Born charges from a finite field at one k-point. The spectrum is VASP's, of independent electrons on a 3×3×3 mesh, with the empty bands raised by HSE06's shift. Tauc's line is fitted where α is 30,000 to 200,000 per cm, and no gap is given where it ends well below the cells' lowest transitions. The index is at 633 nm, from our DFT code's ε∞, with that spectrum's dispersion.", "check_against_measurements": {"summary": "Against measurements on dense films and bulk glasses of oxides and oxynitrides, this method's mean error, and its root-mean-square error in a change, were: density 1% low and 5% (45 cases); Young's modulus 18% low and 21% (29 cases); index 1% high and 3% (34 cases); dielectric constant κ 3% low and 37% (76 cases); Tauc gap 13% low and 23% (31 cases, and 1 with no value). Over amorphous materials of all sorts, they were 1% high and 2% for 50 bond lengths, and 1% high and 13% for 53 coordination numbers. No formation energy or thermal conductivity was compared. Those cases had ε∞ from VASP's finite field at one k-point, so the index and κ with our DFT code's ε∞ haven't been compared with measurements.", "properties": {"density": {"bar": "met", "least_change_taken_as_resolved": "12%"}, "Young's modulus": {"bar": "missed, with an error in a change of 21% (23% among films), against a bar of 11% and 64% for predicting no change", "least_change_taken_as_resolved": "26%"}, "refractive index": {"bar": "missed, with an error in a change of 4.1% among films, against a bar of 3.5% and 19% for predicting no change", "least_change_taken_as_resolved": "7%"}, "dielectric constant κ": {"bar": "missed, with an error in a change of 37% (45% among films), against a bar of 15% and 90% for predicting no change", "least_change_taken_as_resolved": "57%"}, "mean bond length": {"bar": "missed, with an error in a change of 2.7% among films, against a bar of 2% and 22% for predicting no change", "least_change_taken_as_resolved": "4%"}, "mean coordination number": {"bar": "missed, with an error in a change of 13% (15% among films), against a bar of 10% and 69% for predicting no change", "least_change_taken_as_resolved": "17%"}}}, "atoms_in_the_cell": {"In": 10, "O": 52, "Zn": 37}, "density_g_per_cm3": 5.864, "youngs_modulus_gpa": 95.953, "mean_coordination": 4.404, "mean_bond_length_angstrom": 2.035, "formation_energy_ev_per_atom": -1.576, "static_dielectric_constant": 12.417, "refractive_index": 2.213, "bulk_modulus_gpa": 111.595, "shear_modulus_gpa": 35.363, "electronic_dielectric_constant": 4.454, "hse06_gap_between_levels_at_gamma_ev": 2.102, "failures": [], "structure_from_the_learned_potential": {"cubic_cell_side_angstrom": 10.793, "positions_angstrom": {"In": [[10.147, 9.354, 7.719], [6.942, 9.222, 7.056], [0.968, 1.35, 9.196], [9.223, 4.021, 8.667], [1.43, 4.556, 10.05], [3.026, 8.697, 3.387], [8.297, 10.428, 4.245], [10.359, 2.953, 3.835], [4.669, 10.294, 9.902], [4.764, 1.663, 2.161]], "O": [[4.981, 9.598, 7.792], [8.158, 6.06, 1.718], [10.681, 3.01, 10.102], [5.824, 2.896, 0.87], [7.348, 8.621, 3.324], [4.023, 3.367, 3.266], [3.046, 6.837, 6.728], [0.423, 5.775, 0.813], [6.176, 5.574, 4.038], [10.684, 5.675, 8.939], [1.393, 9.455, 4.649], [8.702, 1.1, 0.113], [3.079, 4.258, 6.105], [10.478, 7.509, 3.274], [0.596, 0.054, 0.041], [6.815, 0.001, 5.743], [8.965, 1.551, 4.891], [3.661, 0.836, 0.534], [10.481, 3.558, 7.016], [2.232, 2.964, 8.602], [5.984, 3.179, 6.088], [6.405, 9.894, 0.193], [3.573, 8.675, 10.494], [6.339, 7.1, 9.704], [2.908, 6.541, 3.397], [4.668, 8.773, 4.692], [0.936, 1.905, 2.299], [8.103, 5.264, 7.254], [8.216, 9.629, 8.634], [3.39, 0.178, 3.189], [2.521, 10.79, 8.774], [1.058, 4.484, 3.607], [2.909, 3.644, 0.499], [10.242, 0.608, 7.973], [8.859, 4.405, 4.684], [9.197, 8.333, 0.347], [0.961, 1.939, 5.29], [3.826, 1.095, 5.68], [5.286, 4.597, 8.776], [5.009, 5.854, 1.041], [9.507, 10.334, 2.585], [4.971, 1.441, 8.85], [1.792, 9.118, 1.743], [9.076, 3.264, 2.08], [7.888, 2.303, 7.982], [9.224, 9.107, 5.885], [6.255, 7.349, 6.501], [0.611, 8.337, 8.948], [2.793, 5.979, 9.304], [8.08, 4.356, 10.4], [0.49, 6.494, 6.096], [6.266, 0.525, 3.126]], "Zn": [[10.769, 8.061, 5.128], [4.248, 2.991, 5.199], [9.844, 5.256, 6.131], [4.291, 8.182, 6.642], [9.598, 10.222, 0.629], [0.99, 6.192, 2.634], [2.221, 5.786, 5.146], [2.045, 0.334, 1.588], [8.828, 7.769, 2.296], [10.324, 1.994, 0.97], [7.496, 8.549, 10.171], [4.519, 5.334, 2.893], [3.855, 0.5, 7.452], [6.589, 6.094, 8.099], [7.873, 4.89, 3.152], [7.656, 2.643, 0.674], [4.759, 4.244, 10.766], [3.533, 2.209, 9.938], [10.444, 7.096, 10.275], [1.411, 6.782, 7.919], [8.406, 0.813, 9.042], [2.216, 3.433, 2.396], [1.602, 3.222, 6.705], [7.046, 4.745, 5.666], [6.875, 5.821, 0.301], [1.832, 9.345, 10.188], [2.126, 0.558, 4.694], [9.541, 4.821, 0.927], [6.003, 2.912, 8.14], [3.725, 5.186, 7.723], [0.313, 9.405, 2.905], [6.529, 9.791, 2.006], [6.183, 7.477, 4.452], [5.074, 10.742, 4.645], [7.398, 1.891, 6.015], [10.144, 1.702, 6.415], [4.201, 6.941, 10.376]]}}, "structure_relaxed_by_dft": {"cubic_cell_side_angstrom": 10.76, "positions_angstrom": {"In": [[10.12, 9.312, 7.713], [6.944, 9.176, 7.013], [0.964, 1.347, 9.162], [9.199, 4.003, 8.64], [1.423, 4.542, 10.022], [3.027, 8.668, 3.348], [8.262, 10.416, 4.22], [10.324, 2.948, 3.838], [4.663, 10.263, 9.857], [4.75, 1.656, 2.149]], "O": [[4.988, 9.568, 7.76], [8.131, 6.024, 1.721], [10.647, 2.996, 10.078], [5.795, 2.91, 0.878], [7.333, 8.6, 3.327], [4.013, 3.348, 3.254], [3.044, 6.818, 6.706], [0.428, 5.752, 0.814], [6.15, 5.531, 4.016], [10.643, 5.653, 8.914], [1.402, 9.42, 4.617], [8.656, 1.094, 0.111], [3.072, 4.249, 6.081], [10.448, 7.494, 3.263], [0.573, 0.077, 0.047], [6.798, 0.007, 5.731], [8.934, 1.557, 4.868], [3.649, 0.831, 0.525], [10.453, 3.541, 6.993], [2.229, 2.965, 8.576], [5.965, 3.187, 6.077], [6.389, 9.877, 0.191], [3.58, 8.654, 10.466], [6.299, 7.081, 9.673], [2.899, 6.525, 3.375], [4.661, 8.741, 4.657], [0.924, 1.902, 2.311], [8.093, 5.263, 7.249], [8.196, 9.578, 8.611], [3.396, 0.169, 3.165], [2.499, 10.752, 8.731], [1.052, 4.478, 3.623], [2.887, 3.628, 0.509], [10.206, 0.596, 7.955], [8.837, 4.399, 4.674], [9.161, 8.295, 0.358], [0.957, 1.924, 5.274], [3.817, 1.095, 5.652], [5.268, 4.587, 8.762], [4.994, 5.85, 1.046], [9.483, 10.356, 2.573], [4.966, 1.431, 8.822], [1.778, 9.085, 1.713], [9.029, 3.257, 2.089], [7.871, 2.301, 7.956], [9.187, 9.082, 5.875], [6.242, 7.306, 6.468], [0.619, 8.31, 8.941], [2.79, 5.954, 9.283], [8.056, 4.34, 10.362], [0.491, 6.489, 6.092], [6.272, 0.545, 3.116]], "Zn": [[10.74, 8.044, 5.112], [4.24, 2.987, 5.179], [9.818, 5.254, 6.113], [4.282, 8.167, 6.613], [9.541, 10.181, 0.62], [0.991, 6.178, 2.627], [2.21, 5.769, 5.126], [2.031, 0.347, 1.576], [8.793, 7.721, 2.302], [10.284, 1.962, 0.974], [7.467, 8.512, 10.141], [4.497, 5.309, 2.88], [3.841, 0.497, 7.417], [6.568, 6.073, 8.078], [7.823, 4.802, 3.121], [7.617, 2.632, 0.657], [4.72, 4.248, 10.73], [3.524, 2.204, 9.9], [10.407, 7.074, 10.251], [1.426, 6.767, 7.904], [8.365, 0.795, 9.008], [2.205, 3.426, 2.403], [1.604, 3.198, 6.673], [7.027, 4.759, 5.658], [6.853, 5.8, 0.305], [1.824, 9.308, 10.204], [2.121, 0.555, 4.67], [9.514, 4.802, 0.924], [5.99, 2.906, 8.121], [3.719, 5.162, 7.695], [0.299, 9.389, 2.879], [6.501, 9.755, 2.003], [6.165, 7.432, 4.422], [5.067, 10.708, 4.631], [7.369, 1.894, 5.998], [10.104, 1.684, 6.4], [4.207, 6.925, 10.32]]}}, "run_times": ["melt and quench on the learned potential PET-MAD-S 1.6, 6 runs (95 to 99 atoms): 1,746 to 4,964 s each on 16 vCPUs (AMD EPYC, Intel Xeon).", "r²SCAN response to a field in our DFT code, 4 runs (97 to 99 atoms): 28 to 34 s each on one H100."]}